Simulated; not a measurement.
{"formula": "Y2Rh2CuSi3", "space_group": "Amm2", "property": "surface energy and work function", "of": {"face": "(0 1 1)", "terminations": ["half a plane of Y, with Rh at 0.58 Å, Si at 0.88 Å and Cu at 1.42 Å beneath it as cut", "half a plane of Y, with Y at 0.81 Å, Rh at 1.38 Å, Si at 1.68 Å and Si at 2.24 Å beneath it as cut"]}, "method": {"name": "r²SCAN on a slab", "program": "dft", "known_error": "In our r²SCAN tests, work functions were 0.2 eV too low on average and up to 0.7 (37 faces of 16 crystals), and five elements' mean surface energies within 21% of measurement; compounds' are untested."}, "notes": ["The surface stress is rough: in our test on one face of a metal, it went from 0.8 to 1.9 N/m with the mesh and the thickness.", "The cut leaves half of one plane on each side, and a face that ends in a whole plane can have very different values.", "The cut breaks 20.0 Y–Si (3.04 to 3.10 Å), 8.6 Y–Cu (3.06 to 3.08 Å), 8.6 Y–Rh (3.18 to 3.21 Å), 5.7 Rh–Rh (2.85 Å) and 5.7 Rh–Si (2.39 to 2.40 Å) bonds per nm², for the two new faces together.", "The slab's two sides differ, so its energy and stress are their means, and any pair of numbers is in the order of the terminations.", "The slab is bare and stoichiometric. A learned potential (PET-OMat) chose its cut and starting positions, from which r²SCAN relaxed it, with its middle held. A reconstruction may have been missed, and no other thickness was tried."], "structure": {"cell": {"a": 4.041, "b": 4.026, "c": 16.835}, "sites": [["Y", "2a", 0, 0, 0], ["Y", "2b", 0.5, 0, 0.2058], ["Rh", "2a", 0, 0, 0.3529], ["Rh", "2b", 0.5, 0, 0.8522], ["Cu", "2a", 0, 0, 0.6365], ["Si", "2a", 0, 0, 0.7755], ["Si", "2b", 0.5, 0, 0.4284], ["Si", "2b", 0.5, 0, 0.5709]], "relaxed_in": "r²SCAN", "starting_structure": "a guess, made by putting other elements into another crystal's structure, and relaxing or resizing it with learned potentials", "slab": {"atoms": 48, "thickness_A": 11.7, "surface_cell": {"a": 8.08, "b": 8.65, "gamma": 90.0}}}, "values": {"mean_surface_energy_J_per_m2": 1.94, "work_function_eV": [3.66, 2.59], "mean_tensile_surface_stress_averaged_over_directions_N_per_m": 0.6, "outer_atoms_move_out_from_slab_middle_A": [{"Y": -0.25}, {"Y": -0.26}]}, "ground_state": {"method": "r²SCAN", "program": "dft", "energy_above_hull_meV_per_atom": 0, "magnetic_order": "none"}, "notes_on_the_results": {"notes": ["Another cut of this face gives 1.88 J/m², as the mean of its two sides."]}, "run_times": {"this_property": ["The learned potential PET-OMat, first guess at the structure, which DFT may not use (8 atoms): 12 s on 4 vCPUs (AMD EPYC).", "The learned potential PET-OMat, screening and relaxations of candidate slabs, 4 runs (at most 112 atoms): from 24 s (1 face) to 3.0 min (14 faces) on 16 vCPUs, summing to 4.7 min.", "r²SCAN relaxation in a fixed cell, 5 runs (cell with vacuum): from 23 s (16 atoms, 81 k-points, 4 steps) to 2.4 min (24 atoms, 45 k-points, 6 steps) on 16 vCPUs (Intel Xeon), summing to 6.0 min.", "r²SCAN single point, 9 runs: from 29 s (16 atoms, 196 k-points, cell with vacuum) to 2.1 min (24 atoms, 98 k-points, cell with vacuum) on 16 vCPUs (Intel Xeon), summing to 8.8 min.", "Together these used 5.2 vCPU-hours.", "These runs were for 5 cuts of its faces together."]}}